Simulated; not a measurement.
{"formula": "RbKCl2F2", "space_group": "I4mm", "property": "spin–orbit splittings at the band edges", "method": {"name": "r²SCAN with spin–orbit coupling", "program": "dft", "known_error": "In our tests on 11 semiconductors with no atom heavier than tellurium, r²SCAN's split-off energies were typically 5% under the measured ones (in Carrier and Wei, arXiv:cond-mat/0403409), while its gaps are usually too narrow, and its spin splittings have had only one test against measurement (Sakano et al., arXiv:1205.3005)."}, "notes": ["The bands, and so the gap, were made self-consistent with spin–orbit coupling, with no atom moved.", "Coordinates of k are in the reciprocal axes of the conventional cell.", "The remaining notes are on the crystal's structure and ground state.", "The gap of a halide in r²SCAN is typically 25 to 35% too narrow, by our tests."], "values": {"r²SCAN_gap_without_the_coupling_eV": 3.26, "r²SCAN_gap_with_the_coupling_eV": 3.26, "valence_top_at": "near k = (0.5, 0, 0)", "conduction_bottom_at": "zone-boundary point k = (0, 0, 1)", "valence_spin_splitting_meV": 0, "valence_spin_splitting_coefficient_α_eV_Å": "under 0.05", "conduction_spin_splitting_meV": 0, "conduction_spin_splitting_coefficient_α_eV_Å": "under 0.05"}, "structure": {"cell": {"a": 3.879, "c": 18.637}, "sites": [["Rb", "2a", 0, 0, 0], ["K", "2a", 0, 0, 0.3398], ["Cl", "2a", 0, 0, 0.6141], ["Cl", "2a", 0, 0, 0.7262], ["F", "2a", 0, 0, 0.478], ["F", "2a", 0, 0, 0.8504]], "relaxed_in": "r²SCAN", "starting_structure": "a calculated one from the Open Quantum Materials Database"}, "ground_state": {"method": "r²SCAN", "program": "dft", "energy_above_hull_meV_per_atom": 5, "magnetic_order": "none"}, "notes_on_the_results": {"notes": ["Without the coupling, neither edge is a threefold level that lies clear of the other bands, so no split-off energy is given.", "Spins at the valence edge: the band's two branches lie within 1 meV of each other. Near the zone-boundary point k = (0.5, 0, 0.5) they have no splitting that is linear in k, or one with a coefficient under 0.05 eV Å.", "Spins at the conduction edge: the band's two branches lie within 1 meV of each other. Near the zone-boundary point k = (0, 0, 1) they have no splitting that is linear in k, or one with a coefficient under 0.05 eV Å."]}, "run_times": {"this_property": ["r²SCAN+SOC single point with band energies (6 atoms, 72 k-points, with a search for the band edges over many further k-points): 9 s on 16 vCPUs (AMD EPYC)."]}}